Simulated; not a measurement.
{"formula": "Cu2CdSiSeS3", "space_group": "Cm", "property": "point defect", "of": {"defect": "S vacancy", "site": ["S", "2a", 0.8945, 0, 0.7394]}, "method": {"name": "HSE06 supercell at one k-point, with the atoms held where r²SCAN left them after a search in PBEsol, and corrected for its size", "program": "VASP 6.6.1, with our DFT code for the band gap and the permittivities, and pydefect 0.10.1 for the correction", "known_error": "Seven anion vacancies' levels were 0.5 eV from measured ones on average."}, "notes": ["Only the nearest neighbours are listed, so longer bonds may be left out.", "The remaining notes are on the crystal's structure and ground state.", "r²SCAN puts Cu's and Ag's filled d levels too high, so such a compound's gap is typically 0.6 to 1.1 eV too narrow, and can close."], "caution": "Some of these results are doubtful; see the notes after them.", "structure": {"cell": {"a": 7.823, "b": 7.805, "c": 6.473, "beta": 126.49}, "sites": [["Cu", "4b", 0, 0.2357, 0], ["Cd", "2a", 0.4908, 0, 0.4784], ["Si", "2a", 0.9813, 0, 0.4806], ["Se", "2a", 0.3443, 0, 0.7537], ["S", "2a", 0.8945, 0, 0.7394], ["S", "4b", 0.3595, 0.2823, 0.2265]], "relaxed_in": "r²SCAN", "starting_structure": "a calculated one from the Open Quantum Materials Database"}, "values": {"host_band_gap_eV": 2.09, "stable_charges": [2, 0], "transition_levels": [{"charges": "+2/0", "above_valence_band_eV": 0.3, "below_conduction_band_eV": 1.79}]}, "ground_state": {"method": "r²SCAN", "program": "our DFT code", "energy_above_hull_meV_per_atom": 14, "magnetic_order": "none"}, "notes_on_the_results": {"notes": ["Charges from +2 to −2 were calculated, in a supercell of 48 atoms whose images lie 10.1 Å apart. There, at one mean-value k-point, away from Γ, VASP relaxed 15 defect structures with PBEsol, and then, with r²SCAN, the best at each charge that the defect held. A relaxation stops, often at its first step in the second functional, once it is predicted to gain under 4 meV more in the first or 8 meV in the second, and that gain is counted. One that runs out of steps may have up to 50 meV left. The size correction (after Kumagai and Oba) uses a static permittivity of 9.2 to 10.3 by axis. Of two sites it is on the one that is lowest at a charge of +2, by 0.24 eV in PBEsol. Its other charges were started only there, and on another site its levels may differ.", "VASP then ran HSE06 on five of the defect's structures and on the perfect cell, with the atoms held. Those are the states that were stable in r²SCAN or might become so, and the hybrid hasn't tested any other charge. The valence-band top is the perfect cell's highest level, moved by r²SCAN's step from its k-point to the true top, and the gap of 2.1 eV is HSE06's by our DFT code.", "As the Fermi level rises through the gap, the defect's charge goes from +2 to 0. (+2/0) lies 0.30 eV above the valence-band top and 1.79 eV below the conduction-band bottom. It takes more than one electron at once (negative U), and there the charge +1 lies 0.69 eV higher. No negative state was found to be stable in the gap (though the crossing (0/−1) lies only 0.01 eV inside the conduction band).", "Counting from the valence-band top, the study from r²SCAN's energies, in the same gap, has (+2/0) at 0.39 eV; (0/−1) at 2.03 eV.", "At a charge of +2, one Si atom nearby moves 1.0 Å away from the site, and then has 2 S at 2.10 Å and 1 Se at 2.24 Å. At a charge of 0, its nearest Si (at first 2.15 Å away) moves about 0.2 Å inwards, its 2 nearest Cu (at first 2.29 Å away) move about 0.6 Å outwards, and its nearest Cd (at first 2.55 Å away) moves about 0.75 Å inwards.", "That near the valence-band top, and at so high a charge, (+2/0) may not lie in the gap at all, given the error of the correction for the cell's size."]}, "run_times": {"this_property": ["Our DFT code, r²SCAN single point (8 atoms, 60 k-points): 7 s on 4 vCPUs (AMD EPYC 9R45).", "Our DFT code, HSE06 single point with band energies (8 atoms, 100 k-points, bands at 3 k-points): 95 s on 16 vCPUs (AMD EPYC).", "Our DFT code, r²SCAN single point with band energies (8 atoms, 128 k-points, bands at 4 k-points): 14 s on 4 vCPUs (AMD EPYC).", "Our DFT code, r²SCAN DFPT Γ-point phonons, permittivity and Born charges with their ground state (8 atoms, 128 k-points, further k-points of its own for the field's response): 3.9 min on 16 vCPUs (Intel Xeon).", "pydefect, finite-size charge corrections, 19 runs: 2 to 4 s each on 4 vCPUs (AMD EPYC), summing to 52 s.", "Its runs, timed or not, include those on the perfect crystal, and the semilocal search for the defect's structures."]}}